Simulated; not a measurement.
{"fragment": "SiH4", "formula": "SiH4", "covered_by": "Br*, 8 in the cell, or 6.5 a nm²", "face": "tetragonal MoSi₂(112)", "about": "Part of a network of reactions for the thermal atomic layer deposition of MoSi2 on itself. The slab was cut from the crystal at rev-vdW-DF2's lattice (a = 3.215, c = 7.867 Å), and is 8.3 Å thick, with its lowest 57% of atoms held and Si outermost. In rev-vdW-DF2 it had the lowest surface energy of 19 endings of 9 low-index faces that aren't polar, each in its smallest cell, at chemical potentials midway between those of the film's equilibria with its two neighbouring solids. In rev-vdW-DF2's tests of this slab with Cl, CO and an adatom, a finer k-mesh than the energies' moved an energy of adsorption by up to 0.02 eV (1.8%), a wider cell (where the site was the same) by 0.03 eV (2.3%), and more held layers by 0.09 eV (7.4%), where the percentages are of those energies' mean size. Its outer atoms shift off their symmetric places, in patterns that lie within 0.02 eV a cell of one another. The film is taken to be this form of the crystal, though it may grow in another, or be amorphous.", "method": "Plane-wave PAW DFT in our DFT code. rev-vdW-DF2 made the structures and vibrations, from starts that learned potentials proposed, and r²SCAN+rVV10, optB88-vdW and RPBE are single points on those structures. optB88-vdW is close kin to rev-vdW-DF2, so their agreement shows little. RPBE has no dispersion, so it binds large fragments too weakly, to the slab and to each other. A star marks what is adsorbed. Energies are electronic, with no zero-point energy unless they say so. PET-MAD ran with D3 dispersion. The slab is Mo24Si60, with its lowest 48 atoms held, in a cell of 1.24 nm² by 27.5 Å, with a dipole correction. Its k-mesh is 2×2 shifted for structures and 3×3 for energies, which are extrapolated from a Gaussian smearing of 0.2 eV. Each energy had a search for lower electronic states. rev-vdW-DF2's also tested for a magnet, and the other methods have spin only where it found one. In a bond or a structure the slab's atoms are marked (s) and the layer's (l), and z is from the slab's highest atom under the layer alone. Atoms count as bonded within 1.22 times the sum of their covalent radii plus 0.1 Å, and hollows of different stacking aren't told apart. Wavenumbers are with the slab held still, so by the reduced mass the stretch of a bond to one of its atoms is too low, by up to about half where that atom is much the lighter. The layer is held still too, so the stretch of a heavy atom's bond to one of its light atoms can be several times too low. The layer's copies are spectators, and whatever the equation names is added to them. Every structure has that same count, which stay whole on the slab but are arranged anew, and its energy is taken against the layer alone, as its own search arranged it, which needn't be the lowest way. What is added can squeeze the spectators into the rest of a small cell, which can cost more than on a wide face at this coverage. Only a metal atom that is added, bare or in a complex, may bond to spectators, and not if one of its ligands is their like. Any other bond to one counts as another species, and so as another step. Whether such a layer would form, or last at a process's temperature, isn't tested here.", "the_layer_alone_in_rev-vdW-DF2": {"copies_by_their_bonds": {"Br to 1 Si": 6, "Br to 1 Mo and 1 Si": 2}, "it_rebuilds_the_face": "It moves atoms of the slab by up to about 0.9 Å."}, "known_errors": ["Against 9 binding energies of H, O and small molecules on Ru, Rh and Ir, derived from measurements, the mean absolute error was 0.33 eV (29% of the mean size) in rev-vdW-DF2, 0.49 (43%) in r²SCAN+rVV10, 0.33 (29%) in optB88-vdW and 0.29 (25%) in RPBE. In rev-vdW-DF2, all of them were too strong. RPBE's error is mostly that of NH₃ and two alkanes, which it binds too weakly or not at all. In rev-vdW-DF2, 7 differences between them of over 0.2 eV (0.61 on average) were 25% off, and 100% had the right sign. So rev-vdW-DF2 missed our pass mark (0.2 eV and 25%, with differences under 50% off and 85% right in sign). Trends between faces are barely tested. No measured case had a halogen, a precursor or a large ligand, or was on Mo or a compound.", "That check is of clean faces. Among spectators only two values were checked, water's binding among O on Ru and CO's barrier to burning among O on Rh (with 0.44 of a layer, against the measured 0.5), and the mean absolute error was 0.18 eV (20% of the mean size) in rev-vdW-DF2, 0.33 (37%) in r²SCAN+rVV10, 0.18 (21%) in optB88-vdW and 0.27 (30%) in RPBE. These are too few for a pass.", "A lower arrangement may exist. A fragment that is no step's reactant has seldom had such a start.", "Of 161 random states and tops on covered faces, a search twice as long from another seed found one lower by over 0.1 eV for 29 (18%), by 1.12 eV at most, and only a higher one for 25. It found one for 1 of the 2 that had none.", "In 14 random cases with no spin in the narrower cells, VASP's r²SCAN+rVV10 gave the saddles' heights over their two ends within 0.008 eV of this program's on average (1.0% of their mean size), and 0.04 eV at worst."], "search": "The learned potential PET-MAD relaxed 112 starts, and then 64 changes to the lowest. The starts brought the free molecule down onto the layer or into a hole in it, or took its poses from the clean face, so a lower form may lie behind a barrier. Another learned potential relaxed the lowest again. DFT relaxed 5 of the proposed structures.", "reaction": "SiH4(g) → SiH4*", "its_energy_eV": {"covered": {"rev-vdW-DF2": -0.22, "r²SCAN+rVV10": -0.25, "optB88-vdW": -0.31, "RPBE": 0.3, "range": "0.61 eV, 226% of their mean size (0.09 eV without RPBE)", "signs": "differ, but only by RPBE's"}, "clean": {"rev-vdW-DF2": -0.23, "r²SCAN+rVV10": -0.22, "optB88-vdW": -0.28, "RPBE": 0.1}}, "rise_from_the_clean_face_eV": {"rev-vdW-DF2": 0.0, "r²SCAN+rVV10": -0.03, "optB88-vdW": -0.03, "RPBE": 0.19, "range": "0.22 eV, of values near zero (0.03 eV without RPBE)", "signs": "too near zero to tell"}, "in_rev-vdW-DF2": {"bonded": "it lies clear of the slab", "bonded_on_the_clean_face": "no bond to the slab", "bonds_to_the_slab_Å": "none, and the nearest contact is 3.14 Å", "own_bonds_Å": {"Si1–H2": 1.49, "Si1–H3": 1.49, "Si1–H4": 1.49, "Si1–H5": 1.49}, "bader_charge_e": -0.01, "bader_charges_e": {"Si1": 2.62, "H2": -0.66, "H3": -0.66, "H4": -0.66, "H5": -0.65}, "work_function_eV": {"the_layer_alone": 5.46, "with_it": 5.46}, "wavenumbers_cm-1": "56 57 79 170 235 257 871 875 883 935 943 2142 2158 2173 2187", "to_the_nearest_spectators_Å": ["Si1–Br(l) 3.59", "Si1–Br(l) 3.69", "Si1–Br(l) 3.81"], "structure_Å": "Si1 0.00 0.00 3.73; H2 -0.46 -1.38 4.07; H3 0.06 0.13 2.24; H4 1.36 0.22 4.30; H5 -0.95 1.00 4.29; Br(l) -3.25 -0.30 2.23; Br(l) 0.88 3.22 2.16; Br(l) 1.39 -2.53 1.23"}, "notes_on_the_results": {"doubts": ["SiH4*, with the layer, moves an atom of the slab by about 0.91 Å, so it doesn't simply lie on the face as that was cut."]}, "run_times": ["a search for a fragment's layers with the learned potential PET-MAD (102 atoms): 2,178 s on 16 vCPUs (AMD EPYC).", "anneals by molecular dynamics, and relaxations with a learned potential, and not DFT (92 atoms): 84 s on one shared H100.", "relaxations with a learned potential, and not DFT, 2 runs (92 to 97 atoms): 2 to 5 s each on one shared H100.", "rev-vdW-DF2 relaxation of a slab in our DFT code, 9 runs (92 to 97 atoms): 58 to 331 s each on 16 vCPUs (AMD EPYC, Intel Xeon).", "rev-vdW-DF2 single point on a slab in our DFT code, with a search for lower electronic states, 4 runs (92 to 97 atoms): 41 to 230 s each on 16 vCPUs (AMD EPYC, Intel Xeon).", "a search for a fragment's poses with the learned potential PET-MAD (89 atoms): 135 s on 16 vCPUs (AMD EPYC).", "a search for a fragment's poses among spectators with the learned potential PET-MAD (97 atoms): 722 s on 16 vCPUs (Intel Xeon).", "r²SCAN+rVV10 single point on a slab in our DFT code, with a search for lower electronic states, 2 runs (92 to 97 atoms): 112 to 133 s each on 16 vCPUs (AMD EPYC).", "optB88-vdW single point on a slab in our DFT code, with a search for lower electronic states, 2 runs (92 to 97 atoms): 49 to 62 s each on 16 vCPUs (AMD EPYC).", "RPBE single point on a slab in our DFT code, with a search for lower electronic states, 2 runs (92 to 97 atoms): 48 to 52 s each on 16 vCPUs (AMD EPYC, Intel Xeon).", "rev-vdW-DF2 force constants of an adsorbate by finite differences in our DFT code (97 atoms): 338 s on 16 vCPUs (AMD EPYC)."]}